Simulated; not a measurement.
{"formula": "LaInO3", "space_group": "P6_3cm", "property": "large polarons", "method": {"name": "r²SCAN, by Fröhlich's model and Feynman's solution of it, from the band masses, the Born charges and the vibrations at Γ", "program": "dft", "known_error": "In our tests on six simple semiconductors and halides, the electrons' coupling lay within 20% of the value that follows from measurements in five (listed by Devreese, arXiv:cond-mat/0004497) and was half of it in CuCl (whose measured phonon we took from memory), and holes, edges of d or f bands and compounds of Pb, Bi or Po weren't tested."}, "notes": ["Spin–orbit coupling is left out. Where an edge is made of the levels of In, other than s levels, it can change that carrier's mass severalfold, and the other values change with the mass.", "Masses are in electron masses, at the polar phonons' energy from each band edge, and α is the Fröhlich coupling. The model leaves out short-range forces, which can trap a carrier whatever its α.", "The remaining notes are on the crystal's structure and ground state.", "The gap in r²SCAN is typically 20 to 30% too narrow, by our tests."], "structure": {"cell": {"a": 6.61, "c": 12.437}, "sites": [["La", "2a", 0, 0, 0], ["La", "4b", "1/3", "2/3", 0.0302], ["In", "6c", 0.3337, 0, 0.2682], ["O", "2a", 0, 0, 0.2886], ["O", "4b", "1/3", "2/3", 0.2524], ["O", "6c", 0.3136, 0, 0.1012], ["O", "6c", 0.3531, 0, 0.4347]], "relaxed_in": "r²SCAN", "starting_structure": "a calculated one from the Alexandria database"}, "values": {"electron_frohlich_coupling": 1.67, "electron_polaron_binding_meV": 104, "electron_polaron_mass_m_e": 0.59, "hole_frohlich_coupling": null, "hole_polaron_binding_meV": null, "hole_polaron_mass_m_e": null, "mean_longitudinal_polar_phonon_meV": 61}, "ground_state": {"method": "r²SCAN", "program": "dft", "energy_above_hull_meV_per_atom": 25, "magnetic_order": "none"}, "notes_on_the_results": {"notes": ["ε∞ is 4.18 and ε₀ is 14.3, and 1/ε∞ − 1/ε₀, as a mean over directions, is 0.169. The longitudinal polar modes that screen most lie between 46 and 76 meV.", "Electrons, at Γ: the conductivity mass is 0.43, and α uses ⟨√m⟩² = 0.43. Summed over the polar modes, α is 1.67, and with a mean phonon of 61 meV the length √(ħ/2mω) is 12.1 Å. The polaron is bound by 104 meV, and its mass is 0.59.", "Holes, at M: the conductivity mass is 5.7, and α uses ⟨√m⟩² = 7.2. Summed over the polar modes, α is 6.76, and with a mean phonon of 62 meV the length √(ħ/2mω) is 2.9 Å. The polaron is bound by 479 meV, and its mass is 140. With the band's anisotropy, the coupling adds to the polaron's mass, to first order, as α = 9.31 would in a round band. By direction and band, the masses run from about 1.5 to 28 or more, so one mass stands for them only roughly. The polaron's binding and mass are unsure, since so strongly coupled a carrier may well trap itself and hop, which a large polaron's model doesn't describe. Many carriers would lie further from the edge than the band was followed, so the conductivity mass and the polaron's mass are rough. None of these numbers for the holes counts as a value, since in some directions their band turns back short of the energy at which its mass is fitted, so that the fitted masses jump from one direction to the next.", "Each band within 0.12 eV of an edge is calculated out to 0.4 Å⁻¹ from it, and interpolated smoothly between the calculated directions. The conductivity mass is from the carriers' mean squared speed in those bands, by Boltzmann's weights. Their kT is set to two fifths of the phonons' energy, so that a parabolic band's current would be carried at that energy.", "For the coupling and the range of masses, a band is taken as a parabola in each direction, which understates α and the polaron's mass where it flattens further out. Where it doesn't reach the phonons' energy, the parabola is fitted where it comes nearest to that, and is rough. In the coupling, a split-off band counts by its Boltzmann factor at 300 K, or is left out if it's over 0.04 eV away and flat in some direction. A polaron's mass is the conductivity mass times the factor that Feynman's whole solution gives for the ellipsoid that best fits its band.", "The remaining notes are on the crystal's structure and ground state.", "The crystal lies 25 meV per atom above another structure of this formula, a measured one (COD 2013696) in space group Pnma."]}, "run_times": {"this_property": ["r²SCAN DFPT Γ-point phonons, permittivity and Born charges with their ground state (30 atoms, 48 k-points, further k-points of its own for the field's response): 2.9 min on 16 vCPUs (AMD EPYC).", "r²SCAN single point with band energies, 2 runs (30 atoms, 32 k-points): 30 s (bands at 42 k-points) and 37 s (bands at 49 k-points) on 16 vCPUs (AMD EPYC).", "Together these used 63 vCPU-minutes."]}}